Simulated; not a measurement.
{"formula": "Pd5Pt4Au", "space_group": "P4/mmm", "property": "Mössbauer parameters", "of": {"nucleus": "197Au"}, "method": {"name": "r²SCAN", "program": "dft", "known_error": "Those of linear gold(I) were 11 to 38% too small, and those of square-planar gold(III) up to 1.9 mm/s off, most of all where the measured one is near zero. These runs use the DFT code's usual PAW data, as the ground state did."}, "notes": ["The hyperfine field rests on the calculated magnetic order, leaves out its orbital and dipolar parts, which can be as large, and isn't given as a value. It has hardly been tested at this nucleus, and may be several times off.", "Spin–orbit coupling is left out, which can move the gradients at and beside Pt and Au. In our tests it moved some heavy elements' by next to nothing, and Bi's in Bi₂Se₃ by over half.", "The gradients are those of the magnetic state, whose order, uneven filling of the orbitals or slight distortion can give a site a gradient or an asymmetry that the structure's symmetry forbids."], "caution": "The crystal's structure or ground state is in some doubt; see the notes after the results.", "values": {"sites": {"Au": {"isomer_shift_mm_per_s": null, "quadrupole_splitting_mm_per_s": 0.19, "Vzz_1e21_V_per_m2": 1.78, "asymmetry": 0, "Vzz_axis": "along c", "contact_hyperfine_field_T": null}}}, "structure": {"cell": {"a": 2.782, "c": 19.759}, "sites": [["Pd", "1a", 0, 0, 0], ["Pd", "2g", 0, 0, 0.1977], ["Pd", "2g", 0, 0, 0.3953], ["Pt", "2h", 0.5, 0.5, 0.0991], ["Pt", "2h", 0.5, 0.5, 0.2962], ["Au", "1d", 0.5, 0.5, 0.5]], "relaxed_in": "r²SCAN", "starting_structure": "a calculated one from the Alexandria database"}, "ground_state": {"method": "r²SCAN", "program": "dft", "energy_above_hull_meV_per_atom": 15, "magnetic_order": "ferromagnetic", "kind_of_order_is_decided_in_this_method": false}, "notes_on_the_results": {"notes": ["The parameters are for atoms at rest. Velocities are for the γ ray of 77.3 keV. The splitting has the sign of eQVzz, for the ground level's tabulated quadrupole moment Q of +547 mb (Stone, IAEA, INDC(NDS)-0833, 2021).", "At Au the isomer shift comes out as +0.36 mm/s.", "At Au the calculation gives a contact hyperfine field of −13.3 T, counted as positive along the crystal's net spin moment.", "By Löwdin's projections in the DFT code, Au's d orbitals hold 9.73 electrons, and dxy + dx²−y² − (dxz + dyz)/2 − dz² is 0.00, with z along the axis of Vzz. These counts move charge from anions to cations, so they compare only between sites with like neighbours, and to about 0.03 electron. A positive imbalance makes Vzz more positive, but uneven p orbitals, which aren't counted, often outweigh it.", "The isomer shift is against a source in Pt, from the density at the nucleus by a straight line that is fitted to the measured shifts of 12 sites. It misses those by nearly a fifth of their range, so the shift isn't given as a value.", "The remaining notes are on the crystal's structure and ground state.", "The magnetic order is undecided, since the lowest states are too close to rank with confidence. DFT often gives a metal weak moments that the real one lacks, so this one's may not be real.", "The moments vanish in a run with spin–orbit coupling, so the magnetic order that is given may exist only without it."]}, "run_times": {"this_property": ["r²SCAN single point with electric field gradients (10 atoms, 2,646 k-points, spin-polarised): 57 s on 16 vCPUs (Intel Xeon).", "r²SCAN single point with electric field gradients on a coarser k-mesh as a check (10 atoms, 1,296 k-points, spin-polarised): 7.0 min on 4 vCPUs (Intel Xeon).", "r²SCAN single point (10 atoms, 676 k-points, spin-polarised): 35 s on 16 vCPUs (AMD EPYC).", "Together these used 52 vCPU-minutes."]}}